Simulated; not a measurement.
{"formula": "BaSi2O5", "space_group": "Pnma", "property": "vacancy", "of": {"defect": "Ba vacancy", "charge": 0}, "method": {"name": "r²SCAN supercell, relaxed in a fixed cell", "program": "dft", "known_error": "In 25 pure metals the vacancy's energy was 0.3 eV from the measured one on average and up to 1.1 eV off, and five vacancies other than O's in compounds with a gap were 0.2 to 1.1 eV too low; no alloy or metallic compound was checked, and of magnetic compounds only two oxides, whose O vacancies were 0.3 and 0.9 eV too high."}, "notes": ["It is in a supercell of 128 atoms that repeats every 12.0 Å.", "In the compound the chemical potential of Ba is at most its element's, and wherever it is lower, the vacancy costs less by as much.", "Only the neutral defect was calculated, though in a crystal with a gap a charged one may cost less.", "The remaining notes are on the crystal's structure and ground state.", "The gap in r²SCAN is typically 20 to 30% too narrow, by our tests."], "caution": "Some of these results are doubtful; see the notes after them.", "structure": {"cell": {"a": 13.56, "b": 7.699, "c": 4.632}, "sites": [["Ba", "4c", 0.0437, 0.25, 0.2155], ["Si", "8d", 0.1834, 0.5481, 0.6378], ["O", "4c", 0.3383, 0.25, 0.0446], ["O", "8d", 0.0865, 0.0374, 0.7618], ["O", "8d", 0.219, 0.0541, 0.3458]], "relaxed_in": "r²SCAN", "starting_structure": "a measured one from the Crystallography Open Database"}, "values": {"formation_energy_with_its_atom_put_in_its_element_eV": 11.94, "the_same_with_no_atom_moved_eV": 12.54, "element_as": "bcc Ba (space group Im-3m)", "change_of_net_moment_muB": 2.0}, "ground_state": {"method": "r²SCAN", "program": "dft", "energy_above_hull_meV_per_atom": 0, "magnetic_order": "none"}, "notes_on_the_results": {"notes": ["Relaxing moves the nearest atoms: 9 O by between 0.19 Å inwards and 0.26 Å outwards.", "The crystal's gap in r²SCAN is 5.50 eV, and the vacancy leaves 2.0 empty states about 0.1 eV above the valence band.", "Many real oxides, nitrides and halides trap a hole on one or two anions beside a cation's vacancy, and a functional without exact exchange tends to spread it. So such a vacancy's empty levels may lie much deeper in the gap, and nothing here shows that it is a shallow acceptor.", "A learned potential (PET-OMat) gave DFT its first guess, and found no other low minimum by pushing the atoms around this vacancy. Four further starting structures for DFT had a new bond between two of the vacancy's anions. Those gave no clearly lower form. Also relaxed: the same site from a starting structure with bonded anions, 2.16 eV higher (its largest move is O's 1.35 Å, its shortest new contact is O–O at 1.59 Å and its highest filled level lies about 0.4 eV above the valence band)."]}, "run_times": {"this_property": ["The learned potential PET-OMat, relaxations of a supercell with a vacancy (127 atoms, 1 defect position): 4.5 min on 16 vCPUs (AMD EPYC).", "r²SCAN relaxation in a fixed cell, 10 runs (4 k-points): from 30 s (128 atoms, 5 steps) to 2.7 min (127 atoms, spin-polarised, 9 steps) on 16 vCPUs (AMD EPYC), summing to 17 min.", "r²SCAN single point, 20 runs (127 atoms, spin-polarised): from 53 s (4 k-points) to 2.3 min (8 k-points) on 16 vCPUs (AMD EPYC), summing to 28 min.", "r²SCAN single point, 2 runs (32 atoms): 16 s (16 k-points) and 26 s (32 k-points) on 4 vCPUs (AMD EPYC).", "Together these used 13 vCPU-hours.", "Its runs, timed or not, include those on the perfect crystal, but not any shared ones behind its element's energy."]}}